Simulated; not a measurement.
{"formula": "La2Y2Au3", "space_group": "I2_13", "property": "relaxed structure and formation energy", "method": {"name": "r²SCAN", "program": "our DFT code", "known_error": "On alloys and other crystals with few anions or none in our tests, it missed measured formation enthalpies by 0.05 eV per atom and volumes by 1.5% on average. Its competing phases and elements may have used any of our builds. Put on one zero, their energies agreed within 0.13 meV per atom in nine of ten, but about one magnetic run in fifty ended in another state."}, "notes": ["A learned potential took the relaxation's first steps, and DFT finished it. No distortion of lower symmetry was looked for, except any that an order of spins or orbitals brings, so the crystal may be unstable against one.", "The values with spin–orbit coupling rest on a further run, with no atom moved. All the others leave it out. In our tests on six compounds, our DFT code and VASP differed by 0.01 eV per atom on average in the coupling's effect on the formation energy.", "The hull is built from a list of measured and predicted phases of these elements, in the same method. Most of those were relaxed by a learned potential and then loosely by DFT, which in a few left the potential's cell as it was.", "In our tests the cohesive energies of 22 transition metals missed by 0.4 eV per atom on average, and a compound carries its elements' errors in proportion.", "The states at the Fermi level are averaged over about 0.1 eV.", "The formation energy is relative to double hcp La, hcp Y (ferromagnetic in r²SCAN, unlike the real metal; the moments lower that metal by about 40 meV per Y atom) and fcc Au.", "Our list of phases has no other structure of this formula, so none was compared."], "structure": {"cell": {"a": 9.116}, "sites": [["La", "8a", 0.0714, 0.0714, 0.0714], ["Y", "8a", 0.3176, 0.3176, 0.3176], ["Au", "12b", 0.3929, 0, 0.25]], "relaxed_in": "r²SCAN", "before_relaxation": {"source": "a calculated one from the Alexandria database", "space_group": "I2_13", "cell": {"a": 9.15}, "sites": [["La", "8a", 0.0726, 0.0726, 0.0726], ["Y", "8a", 0.3179, 0.3179, 0.3179], ["Au", "12b", 0.3927, 0, 0.25]]}}, "values": {"formation_energy_eV_per_atom": -0.731, "energy_above_hull_meV_per_atom": 87, "cohesive_energy_eV_per_atom": 4.5, "band_gap_eV": 0.0, "states_at_fermi_level_per_eV_per_atom": 0.99, "unenhanced_sommerfeld_coefficient_mJ_per_K2_per_mol_of_atoms": 2.34, "density_g_per_cm3": 9.18, "volume_Å3_per_atom": 27.05, "magnetic_order": "none", "formation_energy_with_spin_orbit_eV_per_atom": -0.768, "band_gap_with_spin_orbit_eV": 0.0, "states_at_fermi_level_with_spin_orbit_per_eV_per_atom": 1.09, "dimensions_of_bonding": 3, "is_polar": false, "nearest_neighbours_Å": {"La–Au": 3.02, "Y–Au": 3.04}, "neighbours": {"La": "6 Au (3 at 3.02 and 3 at 3.42 Å) and 3 La at 3.51 Å", "Y": "6 Au (3 at 3.04 and 3 at 3.18 Å) and 3 Y at 3.55 Å", "Au": "4 La (2 at 3.02 and 2 at 3.42 Å) and 4 Y (2 at 3.04 and 2 at 3.18 Å)"}, "shortest_distances_of_other_pairs_Å": {"La–Y": 3.89}, "lowest_mixture_of_other_formulas": [{"formula": "LaAu", "space_group": "Cmcm", "share_of_atoms": 0.571, "formation_energy_eV_per_atom": -0.9, "structure_is_from": "the Materials Project"}, {"formula": "Y2Au", "space_group": "Pnma", "share_of_atoms": 0.429, "formation_energy_eV_per_atom": -0.709, "structure_is_from": "the Materials Project"}], "energy_above_that_mixture_meV_per_atom": 87}, "notes_on_the_results": {"notes": ["No lower state came from starting with parallel or opposed spins."]}, "run_times": {"relaxation_and_ground_state": ["The learned potential PET-MAD, first guess at the structure, which DFT may not use (14 atoms): 8 s on 4 vCPUs (Intel Xeon).", "Our DFT code, r²SCAN single point, 9 runs (14 atoms): from 15 s (5×5×5 k-mesh, light settings) to 44 s (5×5×5 k-mesh, spin-polarised, light settings) on 4 vCPUs (Intel Xeon), summing to 4.2 min.", "Our DFT code, r²SCAN single point, 9 runs (spin-polarised, light settings): from 13 s (14 atoms, 5×5×5 k-mesh) to 85 s (28 atoms, 64 k-points) on 16 vCPUs, summing to 6.9 min.", "Our DFT code, r²SCAN relaxation (14 atoms, 5×5×5 k-mesh, 6 steps): 12 s on 16 vCPUs (Intel Xeon).", "Our DFT code, r²SCAN single point with band energies (14 atoms, 5×5×5 k-mesh, bands at 43 k-points): 13 s on 16 vCPUs (Intel Xeon).", "Our DFT code, r²SCAN single point with density of states (14 atoms, 4×4×4 k-mesh, 8×8×8 k-mesh for the density of states): 18 s on 16 vCPUs (Intel Xeon).", "Our DFT code, r²SCAN+SOC single point with density of states (14 atoms, 4×4×4 k-mesh, 8×8×8 k-mesh for the density of states): 37 s on 16 vCPUs (Intel Xeon).", "Together these used 2.5 vCPU-hours."]}}